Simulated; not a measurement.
{"formula": "BiNi2ScO6", "space_group": "R3", "property": "dielectric response", "method": {"name": "r²SCAN+U (U = 2.4 eV on Ni) finite displacements for the vibrations and the Born charges, by forces and Berry phases, and HSE06 perturbation theory for the electronic permittivity, at 0 K, in its magnetic order", "program": "dft", "known_error": "In our tests of this method on magnetic insulators in which HSE06 gave a value, most of them with a U, the electronic permittivity was typically 5% from the measured one (12 crystals, whose mean errors reached 10%), and the static one typically 7% (15, many measured at room temperature, whose mean errors reached 21%)."}, "notes": ["Perturbation theory here doesn't take r²SCAN with spin, so the electronic permittivity is HSE06's, on the same structure.", "r²SCAN can greatly overstate the polar distortion of a salt of Pb or Bi, and the frequencies and the static permittivity may then be well off.", "The indices and the reflectance, at normal incidence, hold well below the gap and above the vibrations, and the polarisability is by Clausius and Mossotti's relation. A single permittivity is a mean over directions, and the single index and the reflectance follow from the mean electronic permittivity. The principal indices are listed lowest first, and the birefringence is their spread.", "Tensors have x along a and y in the plane of a and b, and a Born tensor is that of the atom at its site's listed position, with a row for each direction of the field. An element's sites are numbered in the structure's order.", "The listed frequencies are harmonic, at Γ and transverse, with each degenerate set given once. Stability away from Γ wasn't calculated.", "The static permittivity is for a cell that keeps its shape, so it leaves out any part from a piezoelectric strain.", "The values leave out spin–orbit coupling.", "The remaining notes are on the crystal's structure and ground state.", "In our tests on oxides of divalent Mn or Ni, the gap in r²SCAN with a U was mostly too narrow, by up to 1.8 eV.", "r²SCAN+U can choose the wrong magnetic order, or give one to a crystal that really has none."], "values": {"static_permittivity": 13.4, "electronic_permittivity": 4.96, "ionic_permittivity": 8.4, "refractive_index": 2.23, "principal_refractive_indices": [2.192, 2.246, 2.246], "birefringence": 0.053, "reflectance_below_the_gap": 0.145, "electronic_polarisability_Å3_per_formula_unit": 15.4, "static_permittivity_tensor": [[12.8, 0, 0], [0, 12.8, 0], [0, 0, 14.5]], "electronic_permittivity_tensor": [[5.04, 0, 0], [0, 5.04, 0], [0, 0, 4.81]], "born_charges_e": [{"site": "Bi", "mean": 4.76, "tensor": [[4.74, -0.31, 0], [0.31, 4.74, 0], [0, 0, 4.79]]}, {"site": "Ni1", "mean": 1.96, "tensor": [[1.88, -0.14, 0], [0.14, 1.88, 0], [0, 0, 2.12]]}, {"site": "Ni2", "mean": 1.86, "tensor": [[1.96, 0.09, 0], [-0.09, 1.96, 0], [0, 0, 1.66]]}, {"site": "Sc", "mean": 4.29, "tensor": [[4.32, 0.81, 0], [-0.81, 4.32, 0], [0, 0, 4.24]]}, {"site": "O1", "mean": -2.19, "tensor": [[-2.37, -0.35, 0.24], [-0.28, -2.03, 0.58], [0.28, 0.76, -2.19]]}, {"site": "O2", "mean": -2.1, "tensor": [[-2.13, -0.36, 0.6], [-0.14, -2.07, 0.04], [0.55, 0.03, -2.08]]}], "infrared_active_frequencies_cm-1": [158, 187, 220, 231, 273, 288, 291, 307, 328, 381, 392, 431, 431, 501, 504, 530, 575, 625], "permittivity_that_each_adds": [0.26, 0.37, 0.28, 0.43, 0.1, 0.39, 1.83, 0.01, 1.0, 0.03, 1.38, 0.41, 1.05, 0.25, 0.25, 0.15, 0.21, 0.01], "other_optical_frequencies_cm-1": [], "highest_polar_longitudinal_frequency_cm-1": 650}, "structure": {"cell": {"a": 5.264, "c": 14.206}, "sites": [["Bi", "3a", 0, 0, 0], ["Ni", "3a", 0, 0, 0.2038], ["Ni", "3a", 0, 0, 0.7028], ["Sc", "3a", 0, 0, 0.4963], ["O", "9b", 0.0357, 0.6751, 0.7697], ["O", "9b", 0.0375, 0.3615, 0.2703]], "relaxed_in": "r²SCAN+U (U = 2.4 eV on Ni)", "starting_structure": "a calculated one from the Alexandria database"}, "ground_state": {"method": "r²SCAN+U", "program": "dft", "energy_above_hull_meV_per_atom": 7, "magnetic_order": "ferrimagnetic"}, "notes_on_the_results": {"notes": ["Of the 8.40 that the ions add to the mean permittivity, 1.83 comes from the vibration at 291 cm⁻¹ (kinetic energy 67% O, 19% Ni and 14% Sc), 1.38 from that at 392 cm⁻¹ (88% O) and 1.05 from that at 431 cm⁻¹ (94% O). The lowest vibration that adds 0.1 or more is at 158 cm⁻¹ (53% Ni and 33% Bi), and adds 0.26. The polar vibrations' mean frequency, weighted by what each adds and taken over inverse squares, is 303 cm⁻¹.", "The lowest optical vibration's kinetic energy is 53% Ni and 33% Bi, and the highest one's 100% O.", "For comparison, the crystal was relaxed again and calculated wholly in PBEsol, with a U of 6.2 eV on Ni. Its volume there is 0.2% smaller. Its gap on the k-mesh is then 1.35 eV. That gives a mean electronic permittivity of 5.89 and a static one of 14.8, with the lowest vibration at 155 cm⁻¹. That relaxation, and any run in PBEsol with phonons or Berry phases, count in this record's times, but not in its values.", "The remaining notes are on the crystal's structure and ground state.", "Its opposed Ni moments are equal, as in an antiferromagnet, and it counts as ferrimagnetic only because no symmetry relates their sites."]}, "run_times": {"this_property": ["r²SCAN+U finite-difference Γ-point phonons with their ground state (10 atoms, 5×5×5 k-mesh, spin-polarised): 2.3 min on 16 vCPUs (Intel Xeon).", "r²SCAN+U single point with Berry-phase polarisation (10 atoms, 6×6×6 k-mesh, spin-polarised): 24 s on 4 vCPUs (Intel Xeon).", "r²SCAN+U single point with Berry-phase polarisation, 20 runs (10 atoms, 6×6×6 k-mesh, spin-polarised): 13 to 21 s each on 16 vCPUs (AMD EPYC), summing to 5.8 min.", "HSE06 single point (10 atoms, 50 k-points, spin-polarised): 23 s on 16 vCPUs (AMD EPYC).", "HSE06 DFPT permittivity and Born charges with their ground state (10 atoms, 50 k-points, further k-points of its own for the field's response, spin-polarised): 3.3 min on 16 vCPUs (AMD EPYC).", "PBEsol+U single point, 2 runs (10 atoms, spin-polarised): 9 s (98 k-points) and 22 s (7×7×7 k-mesh) on 4 vCPUs (AMD EPYC).", "PBEsol+U relaxation (10 atoms, 98 k-points, spin-polarised, 5 steps): 14 s on 4 vCPUs (AMD EPYC).", "PBEsol+U single point with band energies (10 atoms, 7×7×7 k-mesh, bands at 92 k-points, spin-polarised): 14 s on 16 vCPUs (AMD EPYC).", "PBEsol+U single point with band energies (10 atoms, 7×7×7 k-mesh, bands at 18 k-points, spin-polarised): 18 s on 4 vCPUs (AMD EPYC).", "PBEsol+U DFPT Γ-point phonons, permittivity and Born charges with their ground state (10 atoms, 6×6×6 k-mesh, further k-points of its own for the field's response, spin-polarised): 74 s on 16 vCPUs (AMD EPYC).", "Together these used 3.6 vCPU-hours."]}}